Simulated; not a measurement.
{"fragment": "AlI3", "formula": "AlI3", "face": "θ-CuAl₂(001)", "about": "Part of a network of reactions for the thermal atomic layer deposition of CuAl2 on itself. The slab was cut from the crystal at rev-vdW-DF2's lattice (a = 6.044, c = 4.870 Å), and is 7.1 Å thick, with its lowest 55% of atoms held and Al outermost. In rev-vdW-DF2 it had the lowest surface energy of 29 endings of 9 low-index faces that aren't polar, each in its smallest cell, at chemical potentials midway between those of the film's equilibria with its two neighbouring solids. In rev-vdW-DF2's tests of this slab with Cl, CO and an adatom, a finer k-mesh than the energies' moved an energy of adsorption by up to 0.07 eV (5.8%), a wider cell (where the site was the same) by 0.02 eV (1.8%), and more held layers by 0.10 eV (8.0%), where the percentages are of those energies' mean size. The film is taken to be this form of the crystal, though it may grow in another, or be amorphous.", "method": "Plane-wave PAW DFT. rev-vdW-DF2 made the structures and vibrations, from starts that learned potentials proposed, and r²SCAN+rVV10, optB88-vdW and RPBE are single points on those structures. optB88-vdW is close kin to rev-vdW-DF2, so their agreement shows little, and RPBE has no dispersion, so it binds large fragments too weakly. A star marks what is adsorbed. Each fragment is alone in its cell on a clean face, where a film that grows is crowded and rough. Energies are electronic, with no zero-point energy unless they say so. The slab is Al64Cu24, with its lowest 48 atoms held, in a cell of 1.46 nm² by 25 Å, with a dipole correction. Its k-mesh is 3×3 for structures and 3×3 for energies, which are extrapolated from a Gaussian smearing of 0.2 eV. Each energy had a search for lower electronic states. rev-vdW-DF2's also tested for a magnet, and the other methods have spin only where it found one. Free molecules and solids were relaxed in rev-vdW-DF2 too, in cells and meshes of their own, and each method has one cutoff for them and the slab. Atoms count as bonded within 1.22 times the sum of their covalent radii plus 0.1 Å, and hollows of different stacking aren't told apart. Wavenumbers are with the slab held still, so by the reduced mass the stretch of a bond to one of its atoms is too low, by up to about half where that atom is much the lighter.", "search": "The learned potential PET-MAD relaxed 112 starts, which were made by bringing the free molecule down onto the face, and as that could put its centre on the slab, 48 more that were docked. It then tried 64 changes to the lowest. Another learned potential relaxed 144 more starts. DFT relaxed 5 of the proposed structures.", "known_errors": ["Against 9 binding energies of H, O and small molecules on Ru, Rh and Ir, derived from measurements, the mean absolute error was 0.33 eV (29% of the mean size) in rev-vdW-DF2, 0.49 (43%) in r²SCAN+rVV10, 0.33 (29%) in optB88-vdW and 0.29 (25%) in RPBE. In rev-vdW-DF2, all of them were too strong. RPBE's error is mostly that of NH₃ and two alkanes, which it binds too weakly or not at all. In rev-vdW-DF2, 7 differences between them of over 0.2 eV (0.61 on average) were 25% off, and 100% had the right sign. So rev-vdW-DF2 missed our pass mark (0.2 eV and 25%, with differences under 50% off and 85% right in sign). Trends between faces are barely tested. No measured case had a halogen, a precursor or a large ligand, or was on Mo or a compound.", "In all 26 whole reactions that were checked against tabulated enthalpies (of metal halides, carbonyls and RuO₄), all four methods put the way from the gaseous precursor to the film too far uphill, by a mean 1.6 to 1.9 eV a molecule (47% to 57% of the mean size). Their spread doesn't show this error, and how it's shared among the steps is unknown.", "A random 75 early fragments were searched again, about three times as hard and from another seed. In rev-vdW-DF2 that found a state over 0.1 eV lower (3% of a mean formation energy) in 6 of them, by at most 0.8 eV. The larger ones among them had had about 50 to 65 starts on PET-MAD, where later ones have 112."], "first_starts_that_became_something_else_on_PET-MAD": {"AlI2* + I*": 2}, "adsorption_energy_eV": {"reaction": "AlI3(g) → AlI3*", "rev-vdW-DF2": -2.18, "r²SCAN+rVV10": -2.13, "optB88-vdW": -2.28, "RPBE": -1.3, "range": "0.98 eV, 50% of their mean size (0.15 eV without RPBE)", "signs": "agree"}, "formation_energy_eV": {"reaction": "Al(solid) + 3 HI(g) → AlI3* + 1.5 H2(g)", "rev-vdW-DF2": -4.89, "r²SCAN+rVV10": -4.97, "optB88-vdW": -5.23, "RPBE": -3.97, "range": "1.26 eV, 26% of their mean size (0.34 eV without RPBE)", "signs": "agree"}, "desorption": {"about": "Whole, by detailed balance with an ideal gas, assuming that every collision sticks with no barrier, on 15 sites a nm². It may react sooner. The adsorbate's atoms vibrate harmonically on a rigid slab, with imaginary modes and those under 50 cm⁻¹ raised to that, which understates the entropy of what is loosely bound.", "°C": [200, 300, 400], "rev-vdW-DF2_zero_point_change_on_adsorbing_eV": 0.01, "free_energy_of_adsorption_at_10_Pa_eV": {"rev-vdW-DF2": [-0.84, -0.57, -0.31], "r²SCAN+rVV10": [-0.79, -0.53, -0.27], "optB88-vdW": [-0.94, -0.67, -0.41], "RPBE": [0.04, 0.31, 0.57]}, "log10_rate_constant_per_s": {"rev-vdW-DF2": [-5.3, -1.5, 1.2], "r²SCAN+rVV10": [-4.9, -1.1, 1.5], "optB88-vdW": [-6.4, -2.4, 0.4], "RPBE": [4.1, 6.3, 7.8], "range": [10.5, 8.7, 7.4], "range_without_RPBE": [1.5, 1.3, 1.1]}}, "in_rev-vdW-DF2": {"bonded": "Al to 1 Al; I to 1 Al (×2)", "bonds_to_the_slab_Å": {"Al1–Al(s)": [2.54], "I3–Al(s)": [2.82], "I4–Al(s)": [2.8]}, "own_bonds_Å": {"Al1–I2": 2.53, "Al1–I3": 2.73, "Al1–I4": 2.74}, "bader_charge_e": -1.12, "bader_charges_e": {"Al1": 1.04, "I2": -0.72, "I3": -0.73, "I4": -0.72}, "work_function_eV": {"clean": 4.06, "with_it": 4.67}, "largest_move_of_a_slab_atom_Å": 0.33, "wavenumbers_cm-1": "18 19 22 36 56 59 73 81 96 210 253 355", "poses_and_their_eV_above_it_on_the_structures_mesh": [["Al to 1 Al; I to 1 Al (×2)", 0.0], ["Al to 1 Al; I to 1 Al (×2)", 0.04], ["Al to 1 Al; I to 1 Al (×3)", 0.09]], "structure_Å": "Al1 0.00 0.00 2.65; I2 1.13 1.31 4.50; I3 0.49 -2.66 2.98; I4 -2.72 0.02 3.01; Al(s) 0.03 0.65 0.19; Al(s) 0.87 -2.33 0.21; Al(s) -3.10 -0.28 0.25"}, "doubts": ["Some of these results are doubtful; see the notes after them."], "notes_on_the_results": {"doubts": ["In DFT 1 of its 5 starts didn't stay whole, and the lowest of those became AlI2* + I*, so this minimum may be a high and short-lived one, whose energy is no guide to how strongly the face binds it."]}, "run_times": ["a search for a fragment's poses with the learned potential PET-MAD (92 atoms): 682 s on 16 vCPUs (AMD EPYC).", "relaxations with a learned potential, and not DFT (92 atoms): 10 s on one shared H100.", "rev-vdW-DF2 relaxation of a slab, 6 runs (88 to 92 atoms): 45 to 244 s each on 16 vCPUs (AMD EPYC).", "rev-vdW-DF2 single point on a slab, with a search for lower electronic states, 3 runs (88 to 92 atoms): 29 to 295 s each on 16 vCPUs (AMD EPYC).", "r²SCAN+rVV10 single point on a slab, with a search for lower electronic states, 2 runs (88 to 92 atoms): 112 to 178 s each on 16 vCPUs (AMD EPYC).", "optB88-vdW single point on a slab, with a search for lower electronic states, 2 runs (88 to 92 atoms): 32 to 64 s each on 16 vCPUs (AMD EPYC).", "RPBE single point on a slab, with a search for lower electronic states, 2 runs (88 to 92 atoms): 34 to 47 s each on 16 vCPUs (AMD EPYC).", "rev-vdW-DF2 force constants of an adsorbate by finite differences in the DFT code (92 atoms): 559 s on 16 vCPUs (AMD EPYC)."]}